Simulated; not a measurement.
{"series": "Capture at the levels of Cl_C–Ga_Si in 4H-SiC", "what_changes": "the charge", "about": "These values are gathered from the members' own records, and the series may have further members that aren't given here. A pair of members is compared in the methods that have both. The methods disagree on it if two put it in opposite orders, each by more than any stated margin, and it's otherwise too close to tell if one is within that margin. Signs are counted likewise. A percentage is null where the mean size is within the margin. Agreement between methods doesn't show that they're right.", "quantities": [{"quantity": "the level above the valence band, in eV", "methods_and_checks": ["DFT, in supercells of 120 to 224 sites, with the screened hybrid HSE06, r²SCAN with 1/ε∞ of exact exchange (DD-r²SCAN), the middle-range hybrid HISS and plain r²SCAN. Each has its own band edges and its own curves, along the line between the two charges' minima. A small v is a vacancy. HSE06's levels passed their lab check, missing 55 measured ones, mostly in Si, Ge and GaN, by 0.13 eV on average (10% of the gap), while HISS's and r²SCAN's failed it. HSE06's differences within a host missed by 0.14 eV, nearly their own mean size, its only three in oxides were about 0.4 eV too shallow, and no gate oxide or silicon nitride was checked."], "members": [{"member": "(+2/+1)", "note": "It lies on the hexagonal site of Si and the quasi-cubic site of C. Its own record has further notes.", "HSE06": 2.25, "DD-r²SCAN": 2.35, "HISS": 2.62, "r²SCAN": 1.78}, {"member": "(+1/0)", "note": "It lies on the hexagonal site of C and the hexagonal site of Si. Its own record has further notes.", "HSE06": 2.51, "DD-r²SCAN": 2.69, "HISS": 2.92, "r²SCAN": 2.09}, {"member": "(0/-1)", "note": "It lies on the hexagonal site of C and the hexagonal site of Si. Its own record has further notes.", "HSE06": 3.0, "DD-r²SCAN": 3.07, "HISS": 3.35, "r²SCAN": 2.52}, {"member": "(-1/-2)", "note": "It lies on the hexagonal site of C and the quasi-cubic site of Si. It's outside the gap in r²SCAN.", "HSE06": 3.12, "DD-r²SCAN": 3.3, "HISS": 3.52, "r²SCAN": 2.71}], "agreement": {"margin": 0.03, "all methods": {"on_each_member's_sign": {"agree": 4, "disagree": 0}, "on_each_pair's_order": {"agree": 6, "disagree": 0}}, "DD-r²SCAN against HSE06": {"on_each_member's_sign": {"agree": 4, "disagree": 0}, "on_each_pair's_order": {"agree": 6, "disagree": 0}, "mean_difference": 0.132, "mean_absolute_difference_as_percent_of_the_mean_size": 4.9, "mean_absolute_difference_in_changes_between_members_as_percent_of_their_mean_size": 13.2}, "HISS against HSE06": {"on_each_member's_sign": {"agree": 4, "disagree": 0}, "on_each_pair's_order": {"agree": 6, "disagree": 0}, "mean_difference": 0.383, "mean_absolute_difference_as_percent_of_the_mean_size": 14.1, "mean_absolute_difference_in_changes_between_members_as_percent_of_their_mean_size": 6.8}, "r²SCAN against HSE06": {"on_each_member's_sign": {"agree": 4, "disagree": 0}, "on_each_pair's_order": {"agree": 6, "disagree": 0}, "mean_difference": -0.445, "mean_absolute_difference_as_percent_of_the_mean_size": 16.4, "mean_absolute_difference_in_changes_between_members_as_percent_of_their_mean_size": 8.4}}}, {"quantity": "the mean of the two charges' relaxation energies, in eV", "methods_and_checks": ["DFT, in supercells of 120 to 224 sites, with the screened hybrid HSE06, r²SCAN with 1/ε∞ of exact exchange (DD-r²SCAN), the middle-range hybrid HISS and plain r²SCAN. Each has its own band edges and its own curves, along the line between the two charges' minima. A small v is a vacancy. These missed their lab check: 20 in HSE06, mostly in GaN, were too large by 0.17 eV on average (53% of their mean), as an offset and not a factor, though changes within a host were good to 28%."], "members": [{"member": "(+2/+1)", "note": "It lies on the hexagonal site of Si and the quasi-cubic site of C. Its own record has further notes.", "HSE06": 0.49, "DD-r²SCAN": 0.59, "HISS": 0.62, "r²SCAN": 0.49}, {"member": "(+1/0)", "note": "It lies on the hexagonal site of C and the hexagonal site of Si. Its own record has further notes.", "HSE06": 0.38, "DD-r²SCAN": 0.44, "HISS": 0.49, "r²SCAN": 0.35}, {"member": "(0/-1)", "note": "It lies on the hexagonal site of C and the hexagonal site of Si. Its own record has further notes.", "HSE06": 0.53, "HISS": 0.67, "r²SCAN": 0.5}, {"member": "(-1/-2)", "note": "It lies on the hexagonal site of C and the quasi-cubic site of Si.", "HSE06": 0.47, "DD-r²SCAN": 0.52, "HISS": 0.57, "r²SCAN": 0.43}]}, {"quantity": "the classical barrier to capturing an electron, in eV, where the level is in the gap and the curves give one under 2.5", "methods_and_checks": ["DFT, in supercells of 120 to 224 sites, with the screened hybrid HSE06, r²SCAN with 1/ε∞ of exact exchange (DD-r²SCAN), the middle-range hybrid HISS and plain r²SCAN. Each has its own band edges and its own curves, along the line between the two charges' minima. A small v is a vacancy. These missed their lab check: half of 16 in HSE06 were 0.12 to 2.3 eV where the measured activation energy is under 0.09, so a high one doesn't show that the real capture is slow."], "members": [{"member": "(+2/+1)", "note": "It lies on the hexagonal site of Si and the quasi-cubic site of C. Its own record has further notes. HSE06's is not found, as the level stops moving. In HSE06 the carrier moves to other atoms on the way to the conduction band, and the curves follow it."}, {"member": "(+1/0)", "note": "It lies on the hexagonal site of C and the hexagonal site of Si. Its own record has further notes. HSE06's is not found, as the level stops moving.", "r²SCAN": 0.09}, {"member": "(0/-1)", "note": "It lies on the hexagonal site of C and the hexagonal site of Si. Its own record has further notes. DD-r²SCAN's rests on an extended curve.", "HSE06": 0.08, "DD-r²SCAN": 0.02, "HISS": 0.05}, {"member": "(-1/-2)", "note": "It lies on the hexagonal site of C and the quasi-cubic site of Si.", "DD-r²SCAN": 0.04, "HISS": 0.07}]}, {"quantity": "the classical barrier to capturing a hole, in eV, where the level is in the gap and the curves give one under 2.5", "methods_and_checks": ["DFT, in supercells of 120 to 224 sites, with the screened hybrid HSE06, r²SCAN with 1/ε∞ of exact exchange (DD-r²SCAN), the middle-range hybrid HISS and plain r²SCAN. Each has its own band edges and its own curves, along the line between the two charges' minima. A small v is a vacancy. These missed their lab check: half of 16 in HSE06 were 0.12 to 2.3 eV where the measured activation energy is under 0.09, so a high one doesn't show that the real capture is slow."], "members": [{"member": "(+2/+1)", "note": "It lies on the hexagonal site of Si and the quasi-cubic site of C. Its own record has further notes. HSE06's, DD-r²SCAN's and HISS's rest on an extended curve."}, {"member": "(+1/0)", "note": "It lies on the hexagonal site of C and the hexagonal site of Si. Its own record has further notes. DD-r²SCAN's rests on an extended curve."}, {"member": "(0/-1)", "note": "It lies on the hexagonal site of C and the hexagonal site of Si. Its own record has further notes. HSE06's is over 2.5."}, {"member": "(-1/-2)", "note": "It lies on the hexagonal site of C and the quasi-cubic site of Si. HSE06's is over 2.5."}]}]}